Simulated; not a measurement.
{"material": "amorphous Tm₀.₉Y₀.₁O₁.₅ on GaN", "family": "amorphous insulators on GaN and silicon carbide", "design": {"channel": "GaN", "host": "Tm", "guest": "Y", "share": 0.1, "nitrogen": 0}, "what": "one cell of amorphous Tm₀.₉Y₀.₁O₁.₅", "formula": "Tm36Y4O60", "method": "Quenched from the melt with the learned potential PET-MAD, which also gave the vibrations, and relaxed with its cell in r²SCAN (our DFT code). The gap with vibrations is from one snapshot, so its difference from the gap at rest is noisy. A gap is at Γ. It passes over one filled level for every 20 anions, and up to as many empty ones that are spread over fewer than ten atoms. The optical permittivity is from r²SCAN in VASP.", "check_against_measurements": {"summary": "Barriers for holes were compared with 18 photoemission values from three groups, mostly of simple oxides on GaN. A change of insulator within one group's values was 0.63 eV off, against 1.03 eV for predicting no change, but among the metal oxides alone it was hardly better than predicting no change. Barriers for electrons failed the same check (1.6 eV off, no better than no change), and oxynitrides, the interface's own dipole and the other properties are unchecked.", "properties": {"barrier for holes": {"bar": "missed, with an error in a change of 0.63 eV, where 0.5 was allowed and predicting no change gives 1.03", "least_change_taken_as_resolved": "0.65 eV"}}, "failed": {"barrier for electrons": "an error in a change of 1.63 eV, against a bar of 0.50 and 1.60 for predicting no change"}}, "known_limit": "Against 12 measured cases on GaN and SiC, ten of this method's conduction edges were within about 0.8 eV, as often high as low. MgO's was about 3 eV too low, and that of an oxide of Al and Ti 1.5 eV too high. So a change in the barrier for electrons between insulators was no better than predicting none. Where our DFT code holds a lanthanide's 4f shell in the core, it uses pslibrary's PAW files with an added f projector. That projector was set by agreement with VASP, so a repeat in VASP isn't wholly independent.", "caveats": ["The learned potential treated Tm as Lu. DFT has Tm with its 4f shell in the core, so the edges leave out any 4f levels.", "By our own rule, a cell is partly crystallised if its cations' strongest Bragg peak is over half a perfect crystal's. Glassy ones have 0.15 to 0.4 of it, and some lie between.", "The hybrid's gaps of these glasses can miss those of real films by about 2 eV either way. Silica's is 9.9 eV against a measured 8.9 (Afanas'ev and Stesmans, 2000), and MgO's barriers on GaN are 2.3 eV for holes and 0.1 for electrons, against a measured 1.2 and 2.8 (Supardan and colleagues, 2019)."], "quench_ps": 14.4, "partly_crystallised": true, "density_g_cm3": 8.772, "optical_permittivity_zz": 3.89, "gap_ev": {"r2scan": 4.135, "hse06": 5.121, "dielectric_dependent_pbe0": 5.919, "dielectric_dependent_pbe0_with_vibrations": 5.649}, "cations": {"Tm": {"anions_around": 6.194, "median_bond_angstrom": 2.237}, "Y": {"anions_around": 6.75, "median_bond_angstrom": 2.308}}, "largest_force_left_ev_angstrom": 0.03, "structure_from_learned_potential": {"lattice_angstrom": [[11.132, 0.0, 0.0], [0.0, 11.132, 0.0], [0.0, 0.0, 11.132]], "sites_fractional": [["Tm", 0.9384, 0.4201, 0.9947], ["O", 0.0342, 0.5466, 0.1346], ["O", 0.552, 0.6443, 0.7224], ["Tm", 0.4556, 0.4188, 0.5967], ["Tm", 0.1463, 0.7343, 0.3196], ["Tm", 0.1015, 0.6817, 0.8141], ["Tm", 0.2311, 0.2073, 0.0401], ["Tm", 0.6915, 0.552, 0.3069], ["O", 0.1962, 0.8087, 0.4892], ["O", 0.3419, 0.5861, 0.5378], ["O", 0.2576, 0.5784, 0.2801], ["Tm", 0.2189, 0.5042, 0.0957], ["O", 0.9536, 0.0472, 0.6897], ["Y", 0.6002, 0.7619, 0.0509], ["O", 0.6703, 0.0102, 0.4186], ["Tm", 0.9055, 0.131, 0.0457], ["Tm", 0.3522, 0.7817, 0.5894], ["O", 0.5815, 0.5282, 0.4793], ["Tm", 0.4135, 0.6394, 0.8496], ["Tm", 0.6136, 0.9347, 0.7894], ["O", 0.0786, 0.0771, 0.9683], ["O", 0.7607, 0.8121, 0.1708], ["Y", 0.9043, 0.6984, 0.0695], ["O", 0.3432, 0.3569, 0.1064], ["Tm", 0.7492, 0.2433, 0.8093], ["Tm", 0.2025, 0.4114, 0.8053], ["O", 0.7499, 0.8484, 0.6639], ["O", 0.6028, 0.2591, 0.9713], ["Tm", 0.5318, 0.094, 0.5479], ["Tm", 0.2685, 0.1777, 0.5461], ["Tm", 0.1269, 0.9208, 0.0835], ["O", 0.7867, 0.5819, 0.632], ["Y", 0.6124, 0.845, 0.3173], ["O", 0.2739, 0.2225, 0.8565], ["Tm", 0.6227, 0.429, 0.0573], ["Tm", 0.7071, 0.1977, 0.3278], ["O", 0.2981, 0.0165, 0.0352], ["Tm", 0.3664, 0.0108, 0.2345], ["O", 0.7561, 0.7629, 0.9123], ["O", 0.2135, 0.0308, 0.7007], ["Tm", 0.344, 0.9598, 0.8433], ["O", 0.563, 0.5818, 0.9669], ["O", 0.769, 0.0326, 0.9186], ["O", 0.9382, 0.5881, 0.8948], ["O", 0.8468, 0.2981, 0.6525], ["Tm", 0.1734, 0.4901, 0.504], ["Tm", 0.4628, 0.2587, 0.8286], ["O", 0.5977, 0.2651, 0.4714], ["O", 0.3235, 0.3549, 0.4578], ["O", 0.7925, 0.5198, 0.145], ["O", 0.4838, 0.824, 0.906], ["O", 0.5283, 0.9251, 0.1584], ["Tm", 0.8062, 0.0092, 0.5607], ["O", 0.383, 0.0736, 0.4251], ["O", 0.2789, 0.7745, 0.7705], ["Tm", 0.4088, 0.2982, 0.2803], ["Tm", 0.4312, 0.5969, 0.3588], ["O", 0.0634, 0.3487, 0.4043], ["O", 0.6782, 0.0909, 0.6826], ["O", 0.7955, 0.3979, 0.3771], ["O", 0.5262, 0.1653, 0.2169], ["O", 0.2382, 0.5845, 0.9273], ["O", 0.9339, 0.8853, 0.4651], ["O", 0.7537, 0.7136, 0.411], ["O", 0.4905, 0.7667, 0.4509], ["O", 0.6116, 0.3635, 0.7172], ["Tm", 0.9131, 0.7016, 0.5379], ["O", 0.1342, 0.2883, 0.6566], ["Tm", 0.9554, 0.4528, 0.2838], ["Tm", 0.7213, 0.4005, 0.5596], ["O", 0.1229, 0.5401, 0.6823], ["Tm", 0.6034, 0.083, 0.058], ["O", 0.9997, 0.7921, 0.691], ["Tm", 0.6368, 0.7009, 0.5703], ["O", 0.5467, 0.4339, 0.2464], ["O", 0.9586, 0.2901, 0.1642], ["O", 0.5546, 0.674, 0.2296], ["Tm", 0.0674, 0.1786, 0.2981], ["O", 0.0113, 0.0375, 0.1858], ["O", 0.9251, 0.2478, 0.8932], ["Tm", 0.7317, 0.5848, 0.8225], ["O", 0.025, 0.5979, 0.4181], ["O", 0.4237, 0.2201, 0.647], ["O", 0.7639, 0.0895, 0.1733], ["O", 0.2482, 0.8639, 0.2261], ["Y", 0.8783, 0.9324, 0.2777], ["O", 0.4679, 0.9289, 0.6638], ["O", 0.8764, 0.1391, 0.412], ["Tm", 0.0854, 0.1508, 0.796], ["O", 0.2461, 0.173, 0.2351], ["O", 0.5011, 0.0685, 0.8777], ["Tm", 0.9817, 0.2422, 0.5429], ["O", 0.1072, 0.1009, 0.4723], ["O", 0.1275, 0.3693, 0.9793], ["O", 0.3849, 0.4436, 0.7773], ["Tm", 0.0899, 0.9372, 0.5808], ["O", 0.0094, 0.8001, 0.2038], ["O", 0.0228, 0.8211, 0.9483], ["Tm", 0.8862, 0.8874, 0.8237], ["O", 0.7593, 0.4225, 0.9161]]}, "structure_after_r2scan": {"lattice_angstrom": [[11.456, -0.098, -0.031], [-0.098, 11.025, -0.256], [-0.031, -0.256, 11.094]], "sites_fractional": [["Tm", 0.9457, 0.4145, 0.9962], ["O", 0.0395, 0.5488, 0.1504], ["O", 0.5372, 0.6303, 0.71], ["Tm", 0.4561, 0.4346, 0.6006], ["Tm", 0.1371, 0.7288, 0.3139], ["Tm", 0.1074, 0.6854, 0.8141], ["Tm", 0.2337, 0.2061, 0.0419], ["Tm", 0.6918, 0.5544, 0.308], ["O", 0.1914, 0.8052, 0.4868], ["O", 0.3489, 0.5914, 0.5333], ["O", 0.2546, 0.5753, 0.2919], ["Tm", 0.2161, 0.5053, 0.0982], ["O", 0.9587, 0.0671, 0.6747], ["Y", 0.6107, 0.7607, 0.0454], ["O", 0.6728, 0.0134, 0.4191], ["Tm", 0.9049, 0.1264, 0.048], ["Tm", 0.3475, 0.7861, 0.5832], ["O", 0.5797, 0.5316, 0.4742], ["Tm", 0.4111, 0.6452, 0.85], ["Tm", 0.6104, 0.9471, 0.7868], ["O", 0.0809, 0.0823, 0.977], ["O", 0.7613, 0.8127, 0.1712], ["Y", 0.9086, 0.6888, 0.0691], ["O", 0.3344, 0.3603, 0.121], ["Tm", 0.752, 0.2534, 0.8066], ["Tm", 0.2051, 0.4148, 0.8069], ["O", 0.7466, 0.853, 0.6676], ["O", 0.6102, 0.2626, 0.9691], ["Tm", 0.5315, 0.0962, 0.5427], ["Tm", 0.2704, 0.1781, 0.5502], ["Tm", 0.1212, 0.9219, 0.0847], ["O", 0.7739, 0.5883, 0.6283], ["Y", 0.6116, 0.8473, 0.3134], ["O", 0.2834, 0.2187, 0.8596], ["Tm", 0.6306, 0.4334, 0.0594], ["Tm", 0.7124, 0.1984, 0.3299], ["O", 0.2956, 0.0089, 0.032], ["Tm", 0.3648, 0.0026, 0.2289], ["O", 0.7659, 0.7312, 0.9138], ["O", 0.2112, 0.0256, 0.7019], ["Tm", 0.344, 0.9654, 0.8422], ["O", 0.5609, 0.5754, 0.9599], ["O", 0.7631, 0.0123, 0.9177], ["O", 0.9821, 0.5756, 0.907], ["O", 0.8422, 0.3083, 0.6486], ["Tm", 0.1804, 0.4996, 0.4945], ["Tm", 0.4638, 0.2653, 0.8294], ["O", 0.5947, 0.2665, 0.4677], ["O", 0.322, 0.3542, 0.4639], ["O", 0.8, 0.5171, 0.1501], ["O", 0.499, 0.8262, 0.8997], ["O", 0.5288, 0.9204, 0.1547], ["Tm", 0.805, 0.0139, 0.5651], ["O", 0.3832, 0.073, 0.4232], ["O", 0.286, 0.7777, 0.7714], ["Tm", 0.4116, 0.2947, 0.2854], ["Tm", 0.4343, 0.5964, 0.3507], ["O", 0.0613, 0.3494, 0.4109], ["O", 0.6752, 0.1011, 0.6825], ["O", 0.7898, 0.3957, 0.3719], ["O", 0.5205, 0.1607, 0.2138], ["O", 0.2438, 0.5906, 0.9327], ["O", 0.9275, 0.8848, 0.4688], ["O", 0.7449, 0.7195, 0.4139], ["O", 0.4881, 0.7702, 0.4431], ["O", 0.6167, 0.3831, 0.7218], ["Tm", 0.9027, 0.7025, 0.538], ["O", 0.1354, 0.2813, 0.6677], ["Tm", 0.953, 0.4491, 0.289], ["Tm", 0.7176, 0.4026, 0.5538], ["O", 0.1406, 0.5422, 0.6793], ["Tm", 0.6007, 0.0839, 0.0575], ["O", 0.9966, 0.7915, 0.692], ["Tm", 0.6271, 0.7097, 0.5699], ["O", 0.5466, 0.4327, 0.244], ["O", 0.9658, 0.2876, 0.1645], ["O", 0.5609, 0.6703, 0.2212], ["Tm", 0.0743, 0.1785, 0.3005], ["O", 0.0034, 0.0363, 0.1877], ["O", 0.9204, 0.2389, 0.8942], ["Tm", 0.698, 0.564, 0.8094], ["O", 0.0191, 0.5996, 0.4216], ["O", 0.4288, 0.224, 0.6464], ["O", 0.7594, 0.0968, 0.168], ["O", 0.242, 0.856, 0.2198], ["Y", 0.8776, 0.9326, 0.2834], ["O", 0.4714, 0.9297, 0.6563], ["O", 0.8764, 0.1375, 0.4143], ["Tm", 0.0871, 0.1487, 0.802], ["O", 0.2476, 0.1646, 0.2348], ["O", 0.498, 0.0749, 0.8791], ["Tm", 0.9836, 0.2415, 0.5529], ["O", 0.1107, 0.0999, 0.4699], ["O", 0.1308, 0.3631, 0.9782], ["O", 0.3835, 0.4453, 0.7802], ["Tm", 0.0849, 0.9377, 0.5775], ["O", 0.0042, 0.802, 0.2048], ["O", 0.0156, 0.8219, 0.95], ["Tm", 0.872, 0.8645, 0.8298], ["O", 0.7684, 0.4293, 0.9181]]}, "run_times": ["r²SCAN and HSE06 on the channel's crystal in our DFT code (4 atoms): 11 s on 16 vCPUs (Intel Xeon).", "melt, quench and vibrations of the glass with PET-MAD, 6 runs (100 atoms): 1,523 to 2,449 s each on 4 vCPUs (AMD EPYC).", "r²SCAN relaxation of the glass in our DFT code, 6 runs (100 atoms): 182 to 982 s each on 16 vCPUs (AMD EPYC, Intel Xeon).", "levels of the glass in our DFT code, once with HSE06 and twice with dielectric-dependent PBE0, 6 runs (100 atoms): 306 to 554 s each on 16 vCPUs (AMD EPYC, Intel Xeon).", "melt and quench of the insulator on the channel with PET-MAD, 10 runs (277 atoms): 786 to 2,407 s each on 16 vCPUs (AMD EPYC, Intel Xeon).", "r²SCAN relaxation of the stack in our DFT code, 10 runs (367 atoms): 420 to 1,184 s each on 16 vCPUs (AMD EPYC, Intel Xeon)."]}